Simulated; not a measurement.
{"formula": "GeSi3", "space_group": "P-4m2", "property": "surface energy and band edges", "of": {"face": "(1 0 1)", "terminations": ["half a plane of Si, with GeSi at 2.38 Å beneath it as cut", "half a plane of Si, with GeSi at 0.79 Å beneath it as cut"]}, "method": {"name": "r²SCAN on a slab, with HSE06 for the band edges that are marked so", "program": "dft", "known_error": "In our tests on ten faces, ionisation energies were on average 0.4 eV off in HSE06 and 0.8 in r²SCAN, and up to 1.1 and 1.7 too low (MgO), and seven faces' affinities 0.3 and 0.4 eV off on average, and up to 0.9 and 1.2; the surface energy is untested."}, "notes": ["The band edges are the crystal's own, and leave out the face's states in the gap, which either side may hold.", "The cut leaves half of one plane on each side, and a face that ends in a whole plane can have very different values.", "The cut breaks 7.7 Ge–Si (2.39 Å) and 7.7 Si–Si (2.36 Å) bonds per nm², for the two new faces together.", "The slab's two sides differ, so its energy and stress are their means, and any pair of numbers is in the order of the terminations.", "The slab is bare and stoichiometric. A learned potential (PET-OMat) chose its cut and starting positions, from which r²SCAN relaxed it, with its middle held. A reconstruction may have been missed."], "caution": "Some of these results are doubtful; see the notes after them.", "structure": {"cell": {"a": 3.885, "c": 5.493}, "sites": [["Ge", "1a", 0, 0, 0], ["Si", "1c", 0.5, 0.5, 0.5], ["Si", "2g", 0, 0.5, 0.2549]], "relaxed_in": "r²SCAN", "starting_structure": "an ordered model of a disordered alloy, made by putting other elements into a structure from the Materials Project or the Crystallography Open Database and relaxing it with the learned potential PET-OMat", "slab": {"atoms": 56, "thickness_A": 22.2, "surface_cell": {"a": 3.88, "b": 13.46, "gamma": 90.0}}}, "values": {"mean_surface_energy_J_per_m2": 1.52, "ionisation_energy_eV": [5.24, 4.76], "electron_affinity_eV": [4.68, 4.21], "ionisation_energy_hse06_eV": [5.43, 4.94], "electron_affinity_hse06_eV": [4.51, 4.02], "empty_surface_states_below_conduction_bottom_eV": 0.34, "mean_tensile_surface_stress_averaged_over_directions_N_per_m": 0.8, "outer_atoms_move_out_from_slab_middle_A": [{"Si": {"least": -0.62, "greatest": 0.03}}, {"Si": -0.89}]}, "ground_state": {"method": "r²SCAN", "program": "dft", "energy_above_hull_meV_per_atom": 8, "magnetic_order": "none"}, "notes_on_the_results": {"notes": ["Relaxing forms new Si–Si bonds of 2.39 Å in place of severed ones.", "It moves Si atoms by up to 1.8 Å, so the values are of a face that has rearranged, and may no longer end as it was cut.", "Another cut of this face gives 1.47 J/m², as the mean of its two sides.", "The remaining notes are on the crystal's structure and ground state.", "At its size, the gap in r²SCAN is typically 20 to 40% too narrow, by our tests, and can be under half the real one."]}, "run_times": {"this_property": ["The learned potential PET-OMat, first guess at the structure, which DFT may not use (4 atoms): 13 s on 4 vCPUs (AMD EPYC).", "The learned potential PET-OMat, screening and relaxations of candidate slabs, 3 runs (at most 128 atoms): from 33 s (1 face) to 3.6 min (12 faces) on 16 vCPUs (AMD EPYC), summing to 4.9 min.", "r²SCAN single point, 20 runs: from 11 s (8 atoms, 1,176 k-points) to 1.7 min (56 atoms, 70 k-points, cell with vacuum) on 16 vCPUs (AMD EPYC), summing to 11 min.", "r²SCAN single point, 12 runs: from 8 s (4 atoms, 432 k-points) to 45 s (8 atoms, 1,470 k-points) on 4 vCPUs (AMD EPYC), summing to 4.3 min.", "r²SCAN relaxation in a fixed cell, 13 runs (cell with vacuum): from 9 s (16 atoms, 30 k-points, 5 steps) to 84 s (48 atoms, 40 k-points, 8 steps) on 16 vCPUs (AMD EPYC), summing to 8.0 min.", "r²SCAN single point with band energies, 2 runs (cell with vacuum): 39 s (32 atoms, 32 k-points, bands at 26 k-points) and 60 s (56 atoms, 24 k-points, bands at 21 k-points) on 16 vCPUs (AMD EPYC).", "r²SCAN single point with band energies, 2 runs (4 atoms, bands at 1 k-point): 5 s (245 k-points) and 5 s (216 k-points) on 4 vCPUs (AMD EPYC).", "HSE06 single point with band energies (4 atoms, 245 k-points, bands at 4 k-points): 13 s on 16 vCPUs (AMD EPYC).", "HSE06 single point, 5 runs (cell with vacuum): from 2.5 min (16 atoms, 24 k-points) to 15 min (40 atoms, 10 k-points) on 16 vCPUs (AMD EPYC), summing to 30 min.", "Together these used 15 vCPU-hours.", "These runs were for 5 cuts of its faces together."]}}